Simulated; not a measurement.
{"formula": "Li2Sc2PaSe6", "space_group": "C2/m", "property": "magnetic ground state among collinear orders", "method": {"name": "r²SCAN", "program": "dft", "known_error": "On compounds of Ce, Yb and the actinides in our tests, it told rightly whether a magnet has a net moment or is an antiferromagnet in 29 of 41, and gave moments to 30 of 43 that have no magnetic order. Its competing phases and elements may have used any of our builds. Put on one zero, their energies agreed within 0.13 meV per atom in nine of ten, but about one magnetic run in fifty ended in another state."}, "notes": ["The moments are spins alone, and a site's is that within a sphere whose radius is about 0.4 of its atom's shortest bond.", "The values with spin–orbit coupling rest on a further run, with no atom moved and the spins started along c. All the others leave it out.", "Few compounds of Pa have been made, so a missing competing phase is likelier than usual.", "A partly filled 5f shell has several states in r²SCAN, and a calculation can end in one that is up to 0.1 eV per atom above the lowest, with another gap and another ranking of the magnetic orders.", "The moments on protactinium are the spins alone, without the orbital moment, which opposes the spin and is usually as large or larger. The real moments on protactinium, and their order, may be quite different, or they may vanish.", "r²SCAN puts the filled 5f levels of protactinium too high and the empty ones too low, so the real gap may be much wider than r²SCAN's.", "The ground state's two gaps alone don't show whether spin–orbit coupling has inverted the bands.", "With spin–orbit coupling a gap in r²SCAN is usually too narrow, unless the bands are inverted, so it needn't be nearer the real one than the gap without."], "caution": "Some of these results are doubtful; see the notes after them.", "structure": {"cell": {"a": 6.85, "b": 11.919, "c": 6.855, "beta": 109.72}, "sites": [["Li", "4g", 0, 0.1676, 0], ["Sc", "4h", 0, 0.3341, 0.5], ["Pa", "2c", 0, 0, 0.5], ["Se", "4i", 0.2635, 0, 0.2573], ["Se", "8j", 0.2491, 0.3252, 0.2588]], "relaxed_in": "r²SCAN", "starting_structure": "a calculated one from the Alexandria database"}, "values": {"magnetic_order": "ferromagnetic", "kind_of_order_is_decided_in_this_method": false, "net_moment_μB_per_formula_unit": 1.0, "magnetisation_T": 0.044, "site_moments_μB": {"Pa": 0.95}, "with_spin_orbit": {"sizes_of_spin_moments_μB": {"Pa": 0.85}, "net_spin_moment_μB_per_formula_unit": 0.93}, "without_it_on_the_same_k_points": {"sizes_of_spin_moments_μB": {"Pa": 0.95}, "net_spin_moment_μB_per_formula_unit": 1.0}, "list_of_orders": [{"order": "parallel spins", "energy_meV_per_magnetic_atom": 0}, {"order": "spins opposed in half of the Pa–Pa pairs at 6.85 Å and none at 6.87 Å", "energy_meV_per_magnetic_atom": 0.1}, {"order": "spins opposed in half of the Pa–Pa pairs at 6.85 Å and half at 6.87 Å", "energy_meV_per_magnetic_atom": 3.3}, {"order": "spins opposed in 1/4 of the Pa–Pa pairs at 6.85 Å and 3/4 at 6.87 Å", "energy_meV_per_magnetic_atom": 3.3}, {"order": "spins opposed in all of the Pa–Pa pairs at 6.85 Å and half at 6.87 Å", "energy_meV_per_magnetic_atom": 3.4}]}, "ground_state": {"method": "r²SCAN", "program": "dft", "energy_above_hull_meV_per_atom": 23}, "notes_on_the_results": {"notes": ["By their coarse meshes of k-points, the list's energies can be several meV off.", "The magnetic order is undecided, since the lowest states are too close to rank with confidence. One of them has opposed spins and no net moment, and the values are for another.", "This is the lowest state found from eight collinear starts. The list's distances and energies, per Pa, are from rougher runs with fewer k-points, on the structure relaxed from parallel spins. With the full k-points, and relaxed only where that promised a gain, the best other state lies 0.1 meV per Pa higher. In the rougher runs, an opposed order at +3.4 meV per Pa has a gap in r²SCAN that is 0.05 eV wider than parallel spins'. The list leaves out further states, from +3.4 up."]}}